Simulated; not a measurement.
{"formula": "Na2H2P2O6·6H2O", "space_group": "C2/c", "property": "large polarons", "method": {"name": "r²SCAN+rVV10, by Fröhlich's model and Feynman's solution of it, from the band masses, the Born charges and the vibrations at Γ, with the response to a field in r²SCAN", "program": "dft", "known_error": "In our tests on six simple semiconductors and halides, the electrons' coupling lay within 20% of the value that follows from measurements in five (listed by Devreese, arXiv:cond-mat/0004497) and was half of it in CuCl (whose measured phonon we took from memory), and holes, edges of d or f bands and compounds of Pb, Bi or Po weren't tested."}, "notes": ["Masses are in electron masses, at the polar phonons' energy from each band edge, and α is the Fröhlich coupling. The model leaves out short-range forces, which can trap a carrier whatever its α.", "Here k is in the reciprocal vectors of the cell that is given.", "The remaining notes are on the crystal's structure and ground state.", "The gap in r²SCAN+rVV10 is typically 20 to 30% too narrow, by our tests."], "caution": "Some of these results are doubtful; see the notes after them.", "structure": {"cell": {"a": 13.874, "b": 6.867, "c": 12.39, "beta": 115.31}, "sites": [["Na", "8f", 0.2389, 0.1174, 0.2367], ["H", "8f", 0.0076, 0.0206, 0.8886], ["H", "8f", 0.0281, 0.321, 0.6405], ["H", "8f", 0.0615, 0.1567, 1.0005], ["H", "8f", 0.1684, 0.223, 0.5456], ["H", "8f", 0.1744, 0.1321, 0.8981], ["H", "8f", 0.2064, 0.4284, 0.0499], ["H", "8f", 0.2197, 0.3718, 0.4046], ["P", "8f", 0.002, 0.3707, 0.1625], ["O", "8f", 0.0458, 0.1459, 0.9157], ["O", "8f", 0.0599, 0.1927, 0.1485], ["O", "8f", 0.0731, 0.4436, 0.6718], ["O", "8f", 0.11, 0.4007, 0.4329], ["O", "8f", 0.2175, 0.1438, 0.612], ["O", "8f", 0.2357, 0.1247, 0.8791]], "relaxed_in": "r²SCAN+rVV10", "starting_structure": "a measured one from the Crystallography Open Database"}, "values": {"electron_frohlich_coupling": 3.11, "electron_polaron_binding_meV": 230, "electron_polaron_mass_m_e": 1.6, "hole_frohlich_coupling": null, "hole_polaron_binding_meV": null, "hole_polaron_mass_m_e": null, "mean_longitudinal_polar_phonon_meV": 72}, "ground_state": {"method": "r²SCAN+rVV10", "program": "dft", "energy_above_hull_meV_per_atom": 22, "magnetic_order": "none"}, "notes_on_the_results": {"notes": ["ε∞ is 2.30 and ε₀ is 4.72, and 1/ε∞ − 1/ε₀, as a mean over directions, is 0.222. The longitudinal polar modes that screen most lie between 23 and 338 meV. One mean stands for them only roughly.", "Electrons, at Γ: the conductivity mass is 0.81, and α uses ⟨√m⟩² = 0.82. Summed over the polar modes, α is 3.11, and with a mean phonon of 71 meV the length √(ħ/2mω) is 8.1 Å. The polaron is bound by 230 meV, and its mass is 1.6.", "Holes, at the zone-boundary point k = (0.5, 0.5, 0): the conductivity mass is 3.7, and α uses ⟨√m⟩² = 9.2. Summed over the polar modes, α is 9.85, and with a mean phonon of 77 meV the length √(ħ/2mω) is 2.3 Å. The polaron is bound by 1010 meV, and its mass is 4000. With the band's anisotropy, the coupling is taken to add to the polaron's mass as α = 16.04 would in a round band. By direction and band, the masses run from about 1.5 to 120 or more, so one mass stands for them only roughly. The polaron's binding and mass are unsure, since so strongly coupled a carrier may well trap itself and hop, which a large polaron's model doesn't describe. None of these numbers for the holes counts as a value, since in r²SCAN+rVV10 another valley at a point near k = (0, 0.53, 0), or a flat stretch of the band, lies within 0.05 eV of their edge, and the model leaves that out.", "The remaining notes are on the crystal's structure and ground state.", "Its volume ends 5% smaller than in the measured structure from which it began. The calculation leaves out thermal and zero-point expansion."]}, "run_times": {"this_property": ["r²SCAN+rVV10 finite-difference Γ-point phonons with their ground state (60 atoms, 25 k-points): 17 min on 16 vCPUs (Intel Xeon).", "r²SCAN DFPT permittivity and Born charges with their ground state (60 atoms, 25 k-points, further k-points of its own for the field's response): 38 s on 16 vCPUs (Intel Xeon).", "r²SCAN+rVV10 single point with band energies, 4 runs (60 atoms, 25 k-points): from 19 s (bands at 30 k-points) to 2.1 min (bands at 189 k-points) on 16 vCPUs (Intel Xeon), summing to 3.7 min.", "Together these used 5.6 vCPU-hours."]}}